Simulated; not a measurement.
{"formula": "Y6AgS5", "space_group": "C2/m", "property": "electric field gradients and quadrupole couplings", "method": {"name": "r²SCAN", "program": "dft", "known_error": "In our tests on 74 crystals, 83 quadrupole couplings of various elements lay typically 10% from the measured ones, and within 25% four times in five, though small ones can be far off."}, "notes": ["The gradients are for atoms at rest. Vzz is the tensor's principal value of largest size. A coupling is the size of eQVzz/h, for the isotope's tabulated quadrupole moment Q (Stone, IAEA, INDC(NDS)-0833, 2021). A site's number counts its element's sites in the structure's order."], "caution": "Some of these results are doubtful; see the notes after them.", "values": {"sites": {"Ag": {"Vzz_1e21_V_per_m2": null}, "Y1": {"Vzz_1e21_V_per_m2": -3.83, "asymmetry": 0.02}, "Y2": {"Vzz_1e21_V_per_m2": -4.07, "asymmetry": 0.06}, "S1": {"Vzz_1e21_V_per_m2": -1.27, "asymmetry": 0.32, "Vzz_axis": "at 89° to its shortest bond (to Y)", "isotope": "33S", "quadrupole_coupling_size_MHz": 2.12, "highest_NQR_line_MHz": 1.08}, "S2": {"Vzz_1e21_V_per_m2": 0.95, "asymmetry": 0.19, "Vzz_axis": "at 54° to its shortest bond (to Y)", "isotope": "33S", "quadrupole_coupling_size_MHz": 1.59, "highest_NQR_line_MHz": 0.798}, "S3": {"Vzz_1e21_V_per_m2": 0.65, "asymmetry": 0.86, "Vzz_axis": "at 54° to its shortest bond (to Y)", "isotope": "33S", "quadrupole_coupling_size_MHz": 1.09, "highest_NQR_line_MHz": 0.609}}}, "structure": {"cell": {"a": 6.859, "b": 11.872, "c": 6.845, "beta": 109.5}, "sites": [["Ag", "2a", 0, 0, 0], ["Y", "4i", 0.2566, 0, 0.745], ["Y", "8j", 0.2453, 0.3287, 0.7467], ["S", "2d", 0, 0.5, 0.5], ["S", "4g", 0, 0.3345, 0], ["S", "4h", 0, 0.1668, 0.5]], "relaxed_in": "r²SCAN", "starting_structure": "a calculated one from the Alexandria database"}, "ground_state": {"method": "r²SCAN", "program": "dft", "energy_above_hull_meV_per_atom": 19, "magnetic_order": "none"}, "notes_on_the_results": {"notes": ["In 10²¹ V/m², Vzz comes out as +1.09 (asymmetry 0.83) at Ag. That isn't given as a value, since it changes much with the k-points.", "By Löwdin's projections, S1's p orbital along the axis of Vzz holds 1.59 electrons, and the two across it 1.57 each on average; S2's p orbital along the axis of Vzz holds 1.57 electrons, and the two across it 1.58 each on average; S3's p orbital along the axis of Vzz holds 1.57 electrons, and the two across it 1.57 each on average. These counts move charge from anions to cations, so they compare only between sites with like neighbours, and to about 0.03 electron. In our tests an imbalance of under 0.2 electron followed the gradient poorly.", "At Y1 and Y2, a coarser mesh of k-points may change the gradient by up to a quarter, or by 0.04 × 10²¹ V/m² where it is small.", "Where the asymmetry is near 1, Vzz's sign and axis say little."]}, "run_times": {"this_property": ["r²SCAN single point with electric field gradients, 2 runs (12 atoms): 12 s (360 k-points) and 19 s (720 k-points) on 16 vCPUs (AMD EPYC).", "r²SCAN single point (12 atoms, 360 k-points): 15 s on 16 vCPUs (AMD EPYC).", "Together these used 12 vCPU-minutes."]}}